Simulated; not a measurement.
{"material": "amorphous Ca₀.₉Pr₀.₁O₁.₀₅ on GaN", "family": "amorphous insulators on GaN and silicon carbide", "design": {"channel": "GaN", "host": "Ca", "guest": "Pr", "share": 0.1, "nitrogen": 0}, "what": "one periodic stack of partly crystallised Ca₀.₉Pr₀.₁O₁.₀₅ and GaN(0001), with two interfaces", "formula": "Ca50Ga120Pr6H18N120O68", "method": "Quenched from the melt with the learned potential PET-MAD, and partly relaxed in r²SCAN (our DFT code) with the channel's inner planes held. The barriers use this stack's line-up, HSE06 edges for the channel, and dielectric-dependent PBE0 edges for the vibrating glass. The channel is two mirrored halves, whose backs are capped with hydrogen and face each other across a gap.", "check_against_measurements": {"summary": "Barriers for holes were compared with 18 photoemission values from three groups, mostly of simple oxides on GaN. A change of insulator within one group's values was 0.63 eV off, against 1.03 eV for predicting no change, but among the metal oxides alone it was hardly better than predicting no change. Barriers for electrons failed the same check (1.6 eV off, no better than no change), and oxynitrides, the interface's own dipole and the other properties are unchecked.", "properties": {"barrier for holes": {"bar": "missed, with an error in a change of 0.63 eV, where 0.5 was allowed and predicting no change gives 1.03", "least_change_taken_as_resolved": "0.65 eV"}}, "failed": {"barrier for electrons": "an error in a change of 1.63 eV, against a bar of 0.50 and 1.60 for predicting no change"}}, "known_limit": "Against 12 measured cases on GaN and SiC, ten of this method's conduction edges were within about 0.8 eV, as often high as low. MgO's was about 3 eV too low, and that of an oxide of Al and Ti 1.5 eV too high. So a change in the barrier for electrons between insulators was no better than predicting none. Where our DFT code holds a lanthanide's 4f shell in the core, it uses pslibrary's PAW files with an added f projector. That projector was set by agreement with VASP, so a repeat in VASP isn't wholly independent.", "caveats": ["The learned potential treated Pr as La. DFT has Pr with its 4f shell in the core, so the edges leave out any 4f levels.", "By our own rule, a cell is partly crystallised if its cations' strongest Bragg peak is over half a perfect crystal's. Glassy ones have 0.15 to 0.4 of it, and some lie between.", "The hybrid's gaps of these glasses can miss those of real films by about 2 eV either way. Silica's is 9.9 eV against a measured 8.9 (Afanas'ev and Stesmans, 2000), and MgO's barriers on GaN are 2.3 eV for holes and 0.1 for electrons, against a measured 1.2 and 2.8 (Supardan and colleagues, 2019)."], "caution": "Some of these results are doubtful; see the notes after them.", "quench_ps": 13.8, "partly_crystallised": true, "strongest_bragg_peak_of_the_cations": 0.735, "barriers_ev": {"electrons": 1.498, "holes": 0.13}, "r2scan_gap_at_one_k_point_ev": 1.123, "largest_force_left_ev_angstrom": 0.131, "structure_from_learned_potential": {"lattice_angstrom": [[9.567, 5.524, 0.0], [-9.567, 5.524, 0.0], [0.0, 0.0, 53.975]], "sites_fractional": [["Ga", 0.003, 0.5011, 0.5147], ["Ga", 0.1581, 0.8172, 0.522], ["Ga", 0.0218, 0.0059, 0.5214], ["Ga", 0.1592, 0.3421, 0.5217], ["Ga", 0.3547, 0.6714, 0.5207], ["Ga", 0.3424, 0.1849, 0.52], ["Ga", 0.4855, 0.4748, 0.5192], ["Ga", 0.6683, 0.8351, 0.5151], ["Ga", 0.4925, 0.012, 0.5213], ["Ga", 0.6891, 0.3401, 0.5207], ["Ga", 0.8275, 0.6764, 0.5214], ["Ga", 0.8207, 0.1441, 0.5209], ["N", 0.179, 0.6632, 0.508], ["N", 0.3199, 0.9996, 0.5094], ["N", 0.1733, 0.181, 0.5085], ["N", 0.3319, 0.4971, 0.5078], ["N", 0.506, 0.8474, 0.508], ["N", 0.5179, 0.3307, 0.5064], ["N", 0.6525, 0.6577, 0.5084], ["N", 0.8449, 0.9933, 0.5075], ["N", 0.6672, 0.1646, 0.5081], ["N", 0.842, 0.515, 0.5078], ["N", 0.0007, 0.8315, 0.5086], ["N", 0.9859, 0.324, 0.5081], ["Ga", 0.1696, 0.6681, 0.4714], ["Ga", 0.3311, 1.0, 0.4726], ["Ga", 0.1676, 0.1686, 0.4721], ["Ga", 0.3327, 0.4994, 0.4718], ["Ga", 0.4996, 0.8356, 0.4714], ["Ga", 0.502, 0.3323, 0.471], ["Ga", 0.665, 0.6641, 0.4715], ["Ga", 0.8364, 0.0006, 0.4713], ["Ga", 0.6665, 0.1663, 0.4721], ["Ga", 0.8326, 0.5016, 0.4713], ["Ga", 0.0003, 0.8333, 0.4724], ["Ga", 0.9985, 0.3306, 0.4715], ["N", 0.0, 0.5, 0.4598], ["N", 0.1667, 0.8333, 0.4598], ["N", 0.0, 0.0, 0.4598], ["N", 0.1667, 0.3333, 0.4598], ["N", 0.3333, 0.6667, 0.4598], ["N", 0.3333, 0.1667, 0.4598], ["N", 0.5, 0.5, 0.4598], ["N", 0.6667, 0.8333, 0.4598], ["N", 0.5, 0.0, 0.4598], ["N", 0.6667, 0.3333, 0.4598], ["N", 0.8333, 0.6667, 0.4598], ["N", 0.8333, 0.1667, 0.4598], ["Ga", 0.0, 0.5, 0.4236], ["Ga", 0.1667, 0.8333, 0.4236], ["Ga", 0.0, 0.0, 0.4236], ["Ga", 0.1667, 0.3333, 0.4236], ["Ga", 0.3333, 0.6667, 0.4236], ["Ga", 0.3333, 0.1667, 0.4236], ["Ga", 0.5, 0.5, 0.4236], ["Ga", 0.6667, 0.8333, 0.4236], ["Ga", 0.5, 0.0, 0.4236], ["Ga", 0.6667, 0.3333, 0.4236], ["Ga", 0.8333, 0.6667, 0.4236], ["Ga", 0.8333, 0.1667, 0.4236], ["N", 0.1667, 0.6667, 0.4117], ["N", 0.3333, 1.0, 0.4117], ["N", 0.1667, 0.1667, 0.4117], ["N", 0.3333, 0.5, 0.4117], ["N", 0.5, 0.8333, 0.4117], ["N", 0.5, 0.3333, 0.4117], ["N", 0.6667, 0.6667, 0.4117], ["N", 0.8333, 1.0, 0.4117], ["N", 0.6667, 0.1667, 0.4117], ["N", 0.8333, 0.5, 0.4117], ["N", 0.0, 0.8333, 0.4117], ["N", 1.0, 0.3333, 0.4117], ["Ga", 0.1667, 0.6667, 0.3755], ["Ga", 0.3333, 1.0, 0.3755], ["Ga", 0.1667, 0.1667, 0.3755], ["Ga", 0.3333, 0.5, 0.3755], ["Ga", 0.5, 0.8333, 0.3755], ["Ga", 0.5, 0.3333, 0.3755], ["Ga", 0.6667, 0.6667, 0.3755], ["Ga", 0.8333, 1.0, 0.3755], ["Ga", 0.6667, 0.1667, 0.3755], ["Ga", 0.8333, 0.5, 0.3755], ["Ga", 0.0, 0.8333, 0.3755], ["Ga", 1.0, 0.3333, 0.3755], ["N", 0.0, 0.5, 0.3636], ["N", 0.1667, 0.8333, 0.3636], ["N", 0.0, 0.0, 0.3636], ["N", 0.1667, 0.3333, 0.3636], ["N", 0.3333, 0.6667, 0.3636], ["N", 0.3333, 0.1667, 0.3636], ["N", 0.5, 0.5, 0.3636], ["N", 0.6667, 0.8333, 0.3636], ["N", 0.5, 0.0, 0.3636], ["N", 0.6667, 0.3333, 0.3636], ["N", 0.8333, 0.6667, 0.3636], ["N", 0.8333, 0.1667, 0.3636], ["Ga", 0.0, 0.5, 0.3274], ["Ga", 0.1667, 0.8333, 0.3274], ["Ga", 0.0, 0.0, 0.3274], ["Ga", 0.1667, 0.3333, 0.3274], ["Ga", 0.3333, 0.6667, 0.3274], ["Ga", 0.3333, 0.1667, 0.3274], ["Ga", 0.5, 0.5, 0.3274], ["Ga", 0.6667, 0.8333, 0.3274], ["Ga", 0.5, 0.0, 0.3274], ["Ga", 0.6667, 0.3333, 0.3274], ["Ga", 0.8333, 0.6667, 0.3274], ["Ga", 0.8333, 0.1667, 0.3274], ["N", 0.1667, 0.6667, 0.3155], ["N", 0.3333, 1.0, 0.3155], ["N", 0.1667, 0.1667, 0.3155], ["N", 0.3333, 0.5, 0.3155], ["N", 0.5, 0.8333, 0.3155], ["N", 0.5, 0.3333, 0.3155], ["N", 0.6667, 0.6667, 0.3155], ["N", 0.8333, 1.0, 0.3155], ["N", 0.6667, 0.1667, 0.3155], ["N", 0.8333, 0.5, 0.3155], ["N", 0.0, 0.8333, 0.3155], ["N", 1.0, 0.3333, 0.3155], ["H", 0.3333, 1.0, 0.2966], ["H", 0.1667, 0.1667, 0.2966], ["H", 0.3333, 0.5, 0.2966], ["H", 0.5, 0.8333, 0.2966], ["H", 0.6667, 0.6667, 0.2966], ["H", 0.6667, 0.1667, 0.2966], ["H", 0.8333, 0.5, 0.2966], ["H", 0.0, 0.8333, 0.2966], ["H", 1.0, 0.3333, 0.2966], ["Ga", 0.0039, 0.514, 0.0012], ["Ga", 0.1498, 0.8133, 0.0041], ["Ga", 0.0128, 0.9997, 0.9988], ["Ga", 0.1692, 0.3392, 0.9989], ["Ga", 0.3424, 0.682, 0.9994], ["Ga", 0.3422, 0.1561, 0.9975], ["Ga", 0.4943, 0.4919, 0.9988], ["Ga", 0.6856, 0.8278, 0.9985], ["Ga", 0.5005, 0.9983, 0.0075], ["Ga", 0.6682, 0.3383, 0.9966], ["Ga", 0.8515, 0.6641, 0.002], ["Ga", 0.836, 0.1633, 0.9961], ["N", 0.1754, 0.6636, 0.0145], ["N", 0.3257, 0.9857, 0.0123], ["N", 0.1778, 0.1715, 0.01], ["N", 0.3359, 0.5087, 0.0112], ["N", 0.517, 0.8373, 0.0116], ["N", 0.4992, 0.3267, 0.011], ["N", 0.6734, 0.6567, 0.0105], ["N", 0.8443, 0.0021, 0.0105], ["N", 0.6687, 0.1687, 0.01], ["N", 0.8308, 0.4916, 0.0131], ["N", 0.9991, 0.8356, 0.0148], ["N", 0.9973, 0.3363, 0.0098], ["Ga", 0.1679, 0.6652, 0.0497], ["Ga", 0.3307, 0.9996, 0.0491], ["Ga", 0.1684, 0.1675, 0.0469], ["Ga", 0.3334, 0.5007, 0.0475], ["Ga", 0.502, 0.8311, 0.0487], ["Ga", 0.5001, 0.3325, 0.0472], ["Ga", 0.667, 0.6648, 0.0475], ["Ga", 0.8352, 0.0007, 0.047], ["Ga", 0.6707, 0.1707, 0.0478], ["Ga", 0.8323, 0.4984, 0.0488], ["Ga", 0.9988, 0.8343, 0.0499], ["Ga", 0.9996, 0.3334, 0.047], ["N", 0.0, 0.5, 0.06], ["N", 0.1667, 0.8333, 0.06], ["N", 0.0, 0.0, 0.06], ["N", 0.1667, 0.3333, 0.06], ["N", 0.3333, 0.6667, 0.06], ["N", 0.3333, 0.1667, 0.06], ["N", 0.5, 0.5, 0.06], ["N", 0.6667, 0.8333, 0.06], ["N", 0.5, 0.0, 0.06], ["N", 0.6667, 0.3333, 0.06], ["N", 0.8333, 0.6667, 0.06], ["N", 0.8333, 0.1667, 0.06], ["Ga", 0.0, 0.5, 0.0962], ["Ga", 0.1667, 0.8333, 0.0962], ["Ga", 0.0, 0.0, 0.0962], ["Ga", 0.1667, 0.3333, 0.0962], ["Ga", 0.3333, 0.6667, 0.0962], ["Ga", 0.3333, 0.1667, 0.0962], ["Ga", 0.5, 0.5, 0.0962], ["Ga", 0.6667, 0.8333, 0.0962], ["Ga", 0.5, 0.0, 0.0962], ["Ga", 0.6667, 0.3333, 0.0962], ["Ga", 0.8333, 0.6667, 0.0962], ["Ga", 0.8333, 0.1667, 0.0962], ["N", 0.1667, 0.6667, 0.1081], ["N", 0.3333, 1.0, 0.1081], ["N", 0.1667, 0.1667, 0.1081], ["N", 0.3333, 0.5, 0.1081], ["N", 0.5, 0.8333, 0.1081], ["N", 0.5, 0.3333, 0.1081], ["N", 0.6667, 0.6667, 0.1081], ["N", 0.8333, 1.0, 0.1081], ["N", 0.6667, 0.1667, 0.1081], ["N", 0.8333, 0.5, 0.1081], ["N", 0.0, 0.8333, 0.1081], ["N", 1.0, 0.3333, 0.1081], ["Ga", 0.1667, 0.6667, 0.1444], ["Ga", 0.3333, 1.0, 0.1444], ["Ga", 0.1667, 0.1667, 0.1444], ["Ga", 0.3333, 0.5, 0.1444], ["Ga", 0.5, 0.8333, 0.1444], ["Ga", 0.5, 0.3333, 0.1444], ["Ga", 0.6667, 0.6667, 0.1444], ["Ga", 0.8333, 1.0, 0.1444], ["Ga", 0.6667, 0.1667, 0.1444], ["Ga", 0.8333, 0.5, 0.1444], ["Ga", 0.0, 0.8333, 0.1444], ["Ga", 1.0, 0.3333, 0.1444], ["N", 0.0, 0.5, 0.1562], ["N", 0.1667, 0.8333, 0.1562], ["N", 0.0, 0.0, 0.1562], ["N", 0.1667, 0.3333, 0.1562], ["N", 0.3333, 0.6667, 0.1562], ["N", 0.3333, 0.1667, 0.1562], ["N", 0.5, 0.5, 0.1562], ["N", 0.6667, 0.8333, 0.1562], ["N", 0.5, 0.0, 0.1562], ["N", 0.6667, 0.3333, 0.1562], ["N", 0.8333, 0.6667, 0.1562], ["N", 0.8333, 0.1667, 0.1562], ["Ga", 0.0, 0.5, 0.1925], ["Ga", 0.1667, 0.8333, 0.1925], ["Ga", 0.0, 0.0, 0.1925], ["Ga", 0.1667, 0.3333, 0.1925], ["Ga", 0.3333, 0.6667, 0.1925], ["Ga", 0.3333, 0.1667, 0.1925], ["Ga", 0.5, 0.5, 0.1925], ["Ga", 0.6667, 0.8333, 0.1925], ["Ga", 0.5, 0.0, 0.1925], ["Ga", 0.6667, 0.3333, 0.1925], ["Ga", 0.8333, 0.6667, 0.1925], ["Ga", 0.8333, 0.1667, 0.1925], ["N", 0.1667, 0.6667, 0.2043], ["N", 0.3333, 1.0, 0.2043], ["N", 0.1667, 0.1667, 0.2043], ["N", 0.3333, 0.5, 0.2043], ["N", 0.5, 0.8333, 0.2043], ["N", 0.5, 0.3333, 0.2043], ["N", 0.6667, 0.6667, 0.2043], ["N", 0.8333, 1.0, 0.2043], ["N", 0.6667, 0.1667, 0.2043], ["N", 0.8333, 0.5, 0.2043], ["N", 0.0, 0.8333, 0.2043], ["N", 1.0, 0.3333, 0.2043], ["H", 0.3333, 1.0, 0.2232], ["H", 0.1667, 0.1667, 0.2232], ["H", 0.3333, 0.5, 0.2232], ["H", 0.5, 0.8333, 0.2232], ["H", 0.6667, 0.6667, 0.2232], ["H", 0.6667, 0.1667, 0.2232], ["H", 0.8333, 0.5, 0.2232], ["H", 0.0, 0.8333, 0.2232], ["H", 1.0, 0.3333, 0.2232], ["Ca", 0.8917, 0.5951, 0.575], ["O", 0.7434, 0.6918, 0.7004], ["O", 0.0538, 0.1294, 0.9223], ["Pr", 0.44, 0.3651, 0.6265], ["Ca", 0.2176, 0.6034, 0.5739], ["O", 0.9687, 0.7171, 0.8024], ["O", 0.5483, 0.1708, 0.8606], ["Pr", 0.642, 0.4075, 0.8659], ["O", 0.1192, 0.8271, 0.8487], ["Pr", 0.6471, 0.5657, 0.9398], ["Ca", 0.3582, 0.4259, 0.8988], ["Ca", 0.9913, 0.4897, 0.6785], ["O", 0.1551, 0.3412, 0.9653], ["O", 0.8135, 0.7471, 0.9137], ["Ca", 0.1077, 0.7116, 0.628], ["O", 0.4964, 0.512, 0.8665], ["Ca", 0.88, 0.262, 0.5746], ["O", 0.5194, 0.3678, 0.9145], ["Ca", 0.5592, 0.5988, 0.5741], ["O", 0.8088, 0.1311, 0.9627], ["O", 0.4612, 0.036, 0.5541], ["O", 0.2243, 0.2893, 0.6506], ["Pr", 0.8507, 0.8776, 0.7584], ["Ca", 0.3349, 0.8128, 0.6741], ["O", 0.4485, 0.707, 0.6993], ["Ca", 0.3174, 0.5515, 0.9478], ["O", 0.3448, 0.1598, 0.5992], ["Pr", 0.9911, 0.5866, 0.8319], ["O", 0.6366, 0.8641, 0.7464], ["O", 0.0859, 0.0281, 0.5541], ["Ca", 0.2189, 0.9334, 0.578], ["O", 0.8483, 0.9066, 0.7983], ["Ca", 0.4887, 0.8037, 0.7832], ["O", 0.5524, 0.9083, 0.6472], ["Ca", 0.8288, 0.5542, 0.7351], ["Ca", 0.3347, 0.1032, 0.6779], ["O", 0.7024, 0.6296, 0.7594], ["Pr", 0.1017, 0.372, 0.6249], ["O", 0.8817, 0.5812, 0.6475], ["Ca", 0.4441, 0.7081, 0.6229], ["O", 0.3151, 0.7563, 0.7548], ["O", 0.3308, 0.475, 0.6014], ["O", 0.1305, 0.6985, 0.6962], ["Ca", 0.1063, 0.7455, 0.7672], ["O", 0.9958, 0.8137, 0.74], ["O", 0.8868, 0.2612, 0.6527], ["Ca", 0.655, 0.7304, 0.8835], ["O", 0.425, 0.6903, 0.5527], ["O", 0.6688, 0.1581, 0.6022], ["O", 0.1232, 0.3731, 0.554], ["Ca", 0.2096, 0.2482, 0.5748], ["O", 0.8267, 0.8111, 0.8548], ["Ca", 0.4511, 0.0236, 0.625], ["O", 0.7757, 0.0606, 0.5523], ["O", 0.3638, 0.1121, 0.9645], ["Ca", 0.6553, 0.7959, 0.6727], ["O", 0.0561, 0.97, 0.9671], ["Ca", 0.9759, 0.7806, 0.8826], ["Ca", 0.0834, 0.0025, 0.638], ["Ca", 0.1871, 0.8297, 0.949], ["O", 0.726, 0.4379, 0.8263], ["O", 0.3355, 0.8154, 0.5996], ["Ca", 0.7822, 0.7064, 0.625], ["O", 0.2114, 0.6232, 0.8495], ["Ca", 0.4115, 0.7959, 0.905], ["Ca", 0.5531, 0.2475, 0.5753], ["Ca", 0.408, 0.614, 0.8423], ["O", 0.4112, 0.3495, 0.5481], ["O", 0.4898, 0.641, 0.9178], ["O", 0.8522, 0.9119, 0.6474], ["O", 0.5624, 0.0145, 0.9196], ["Ca", 0.009, 0.8184, 0.6986], ["O", 0.1769, 0.4611, 0.9133], ["Ca", 0.3225, 0.5119, 0.6752], ["Ca", 0.5953, 0.9363, 0.9547], ["Ca", 0.9959, 0.8976, 0.826], ["O", 0.9895, 0.1592, 0.6011], ["O", 0.1925, 0.77, 0.9109], ["O", 0.1151, 0.7347, 0.5535], ["Ca", 0.6601, 0.0718, 0.8777], ["O", 0.8969, 0.5471, 0.8732], ["Ca", 0.0439, 0.1939, 0.6804], ["Ca", 0.6696, 0.197, 0.6807], ["O", 0.4658, 0.0259, 0.6962], ["Ca", 0.5783, 0.6583, 0.7286], ["O", 0.9959, 0.4827, 0.5992], ["O", 0.5495, 0.5873, 0.6503], ["Ca", 0.9983, 0.2798, 0.9353], ["O", 0.7823, 0.1244, 0.8437], ["O", 0.1125, 0.038, 0.6841], ["O", 0.7795, 0.4076, 0.6987], ["Ca", 0.7722, 0.0411, 0.6277], ["O", 0.6565, 0.478, 0.6009], ["Ca", 0.1664, 0.576, 0.7277], ["O", 0.5004, 0.9486, 0.8134], ["O", 0.2504, 0.9319, 0.648], ["Ca", 0.7747, 0.3732, 0.6254], ["Ca", 0.3485, 0.8796, 0.8458], ["O", 0.346, 0.7515, 0.967], ["O", 0.525, 0.8341, 0.8683], ["Ca", 0.4702, 0.8849, 0.7264], ["Ca", 0.7118, 0.6212, 0.8019], ["O", 0.9959, 0.5393, 0.7521], ["Ca", 0.7052, 0.907, 0.8298], ["O", 0.5535, 0.2705, 0.6537], ["O", 0.1291, 0.4028, 0.6975], ["O", 0.4568, 0.4771, 0.9658], ["Ca", 0.5557, 0.9206, 0.5739], ["O", 0.6827, 0.3795, 0.9637], ["O", 0.7578, 0.3657, 0.553], ["O", 0.0156, 0.6729, 0.9788], ["O", 0.545, 0.6843, 0.8104], ["O", 0.0004, 0.8194, 0.6039], ["Ca", 0.1037, 0.5724, 0.8884], ["Ca", 0.8855, 0.9263, 0.5773], ["Ca", 0.6989, 0.5126, 0.6745], ["Ca", 0.2147, 0.1845, 0.9501], ["O", 0.6933, 0.8099, 0.9647], ["O", 0.2268, 0.5972, 0.6469], ["Ca", 0.544, 0.2077, 0.9369], ["Ca", 0.891, 0.9336, 0.9394], ["O", 0.7899, 0.6994, 0.5541], ["Ca", 0.6477, 0.1783, 0.8235], ["O", 0.6574, 0.802, 0.5967]]}, "structure_after_r2scan": {"lattice_angstrom": [[9.567, 5.524, 0.0], [-9.567, 5.524, 0.0], [0.0, 0.0, 53.975]], "sites_fractional": [["Ga", 0.9989, 0.4993, 0.516], ["Ga", 0.1527, 0.8164, 0.5219], ["Ga", 0.0163, 0.0079, 0.5221], ["Ga", 0.1586, 0.3476, 0.5214], ["Ga", 0.3505, 0.6745, 0.5212], ["Ga", 0.3339, 0.1674, 0.5162], ["Ga", 0.4845, 0.4802, 0.5211], ["Ga", 0.6661, 0.8342, 0.516], ["Ga", 0.4922, 0.0145, 0.5211], ["Ga", 0.6844, 0.3418, 0.5213], ["Ga", 0.8246, 0.6797, 0.5217], ["Ga", 0.8192, 0.1477, 0.5212], ["N", 0.1736, 0.6627, 0.5084], ["N", 0.3167, 0.9913, 0.5078], ["N", 0.172, 0.1816, 0.5085], ["N", 0.3316, 0.5014, 0.508], ["N", 0.5053, 0.8491, 0.5081], ["N", 0.5083, 0.3287, 0.5078], ["N", 0.6503, 0.658, 0.508], ["N", 0.8412, 0.9951, 0.508], ["N", 0.6661, 0.1686, 0.5081], ["N", 0.839, 0.5158, 0.5081], ["N", 0.9983, 0.8349, 0.5086], ["N", 0.9837, 0.3241, 0.5077], ["Ga", 0.1689, 0.6673, 0.4719], ["Ga", 0.3309, 0.9976, 0.4717], ["Ga", 0.1662, 0.1688, 0.472], ["Ga", 0.3331, 0.5001, 0.4723], ["Ga", 0.4998, 0.8356, 0.4718], ["Ga", 0.5024, 0.3337, 0.4716], ["Ga", 0.6645, 0.6644, 0.4718], ["Ga", 0.8358, 0.0005, 0.4717], ["Ga", 0.6667, 0.167, 0.4723], ["Ga", 0.8331, 0.5023, 0.4718], ["Ga", 0.9999, 0.8336, 0.4726], ["Ga", 0.9978, 0.331, 0.4716], ["N", 0.0, 0.5, 0.4598], ["N", 0.1667, 0.8333, 0.4598], ["N", 0.0, 0.0, 0.4598], ["N", 0.1667, 0.3333, 0.4598], ["N", 0.3333, 0.6667, 0.4598], ["N", 0.3333, 0.1667, 0.4598], ["N", 0.5, 0.5, 0.4598], ["N", 0.6667, 0.8333, 0.4598], ["N", 0.5, 0.0, 0.4598], ["N", 0.6667, 0.3333, 0.4598], ["N", 0.8333, 0.6667, 0.4598], ["N", 0.8333, 0.1667, 0.4598], ["Ga", 0.0, 0.5, 0.4236], ["Ga", 0.1667, 0.8333, 0.4236], ["Ga", 0.0, 0.0, 0.4236], ["Ga", 0.1667, 0.3333, 0.4236], ["Ga", 0.3333, 0.6667, 0.4236], ["Ga", 0.3333, 0.1667, 0.4236], ["Ga", 0.5, 0.5, 0.4236], ["Ga", 0.6667, 0.8333, 0.4236], ["Ga", 0.5, 0.0, 0.4236], ["Ga", 0.6667, 0.3333, 0.4236], ["Ga", 0.8333, 0.6667, 0.4236], ["Ga", 0.8333, 0.1667, 0.4236], ["N", 0.1667, 0.6667, 0.4117], ["N", 0.3333, 1.0, 0.4117], ["N", 0.1667, 0.1667, 0.4117], ["N", 0.3333, 0.5, 0.4117], ["N", 0.5, 0.8333, 0.4117], ["N", 0.5, 0.3333, 0.4117], ["N", 0.6667, 0.6667, 0.4117], ["N", 0.8333, 1.0, 0.4117], ["N", 0.6667, 0.1667, 0.4117], ["N", 0.8333, 0.5, 0.4117], ["N", 0.0, 0.8333, 0.4117], ["N", 1.0, 0.3333, 0.4117], ["Ga", 0.1667, 0.6667, 0.3755], ["Ga", 0.3333, 1.0, 0.3755], ["Ga", 0.1667, 0.1667, 0.3755], ["Ga", 0.3333, 0.5, 0.3755], ["Ga", 0.5, 0.8333, 0.3755], ["Ga", 0.5, 0.3333, 0.3755], ["Ga", 0.6667, 0.6667, 0.3755], ["Ga", 0.8333, 1.0, 0.3755], ["Ga", 0.6667, 0.1667, 0.3755], ["Ga", 0.8333, 0.5, 0.3755], ["Ga", 0.0, 0.8333, 0.3755], ["Ga", 1.0, 0.3333, 0.3755], ["N", 0.0, 0.5, 0.3636], ["N", 0.1667, 0.8333, 0.3636], ["N", 0.0, 0.0, 0.3636], ["N", 0.1667, 0.3333, 0.3636], ["N", 0.3333, 0.6667, 0.3636], ["N", 0.3333, 0.1667, 0.3636], ["N", 0.5, 0.5, 0.3636], ["N", 0.6667, 0.8333, 0.3636], ["N", 0.5, 0.0, 0.3636], ["N", 0.6667, 0.3333, 0.3636], ["N", 0.8333, 0.6667, 0.3636], ["N", 0.8333, 0.1667, 0.3636], ["Ga", 0.0, 0.5, 0.3274], ["Ga", 0.1667, 0.8333, 0.3274], ["Ga", 0.0, 0.0, 0.3274], ["Ga", 0.1667, 0.3333, 0.3274], ["Ga", 0.3333, 0.6667, 0.3274], ["Ga", 0.3333, 0.1667, 0.3274], ["Ga", 0.5, 0.5, 0.3274], ["Ga", 0.6667, 0.8333, 0.3274], ["Ga", 0.5, 0.0, 0.3274], ["Ga", 0.6667, 0.3333, 0.3274], ["Ga", 0.8333, 0.6667, 0.3274], ["Ga", 0.8333, 0.1667, 0.3274], ["N", 0.1667, 0.6667, 0.3155], ["N", 0.3333, 1.0, 0.3155], ["N", 0.1667, 0.1667, 0.3155], ["N", 0.3333, 0.5, 0.3155], ["N", 0.5, 0.8333, 0.3155], ["N", 0.5, 0.3333, 0.3155], ["N", 0.6667, 0.6667, 0.3155], ["N", 0.8333, 1.0, 0.3155], ["N", 0.6667, 0.1667, 0.3155], ["N", 0.8333, 0.5, 0.3155], ["N", 0.0, 0.8333, 0.3155], ["N", 1.0, 0.3333, 0.3155], ["H", 0.3333, 1.0, 0.2966], ["H", 0.1667, 0.1667, 0.2966], ["H", 0.3333, 0.5, 0.2966], ["H", 0.5, 0.8333, 0.2966], ["H", 0.6667, 0.6667, 0.2966], ["H", 0.6667, 0.1667, 0.2966], ["H", 0.8333, 0.5, 0.2966], ["H", 0.0, 0.8333, 0.2966], ["H", 1.0, 0.3333, 0.2966], ["Ga", 0.0014, 0.514, 0.0012], ["Ga", 0.1495, 0.814, 0.0035], ["Ga", 0.0102, 0.0004, 0.9987], ["Ga", 0.1649, 0.3412, 0.9991], ["Ga", 0.3407, 0.6833, 0.0002], ["Ga", 0.3395, 0.1591, 0.9978], ["Ga", 0.4912, 0.4937, 0.9986], ["Ga", 0.6821, 0.8284, 0.9988], ["Ga", 0.4983, 0.9984, 0.0062], ["Ga", 0.6664, 0.3424, 0.9964], ["Ga", 0.8499, 0.666, 0.0014], ["Ga", 0.8311, 0.1608, 0.9954], ["N", 0.1724, 0.6638, 0.0146], ["N", 0.3246, 0.9875, 0.0121], ["N", 0.175, 0.1733, 0.01], ["N", 0.3327, 0.5091, 0.0116], ["N", 0.5156, 0.8387, 0.0121], ["N", 0.4973, 0.3292, 0.0111], ["N", 0.6713, 0.6572, 0.0107], ["N", 0.8419, 0.0023, 0.0106], ["N", 0.6663, 0.1701, 0.0096], ["N", 0.83, 0.4944, 0.013], ["N", 0.9988, 0.8369, 0.0146], ["N", 0.9921, 0.3352, 0.01], ["Ga", 0.1675, 0.6654, 0.0496], ["Ga", 0.3308, 0.9995, 0.0488], ["Ga", 0.1681, 0.1678, 0.0468], ["Ga", 0.333, 0.5008, 0.0475], ["Ga", 0.5022, 0.8322, 0.0486], ["Ga", 0.5, 0.3331, 0.0471], ["Ga", 0.6669, 0.6646, 0.0473], ["Ga", 0.835, 0.0009, 0.0469], ["Ga", 0.67, 0.1705, 0.0473], ["Ga", 0.8322, 0.4988, 0.0486], ["Ga", 0.9987, 0.8343, 0.0496], ["Ga", 0.9985, 0.3332, 0.0469], ["N", 0.0, 0.5, 0.06], ["N", 0.1667, 0.8333, 0.06], ["N", 0.0, 0.0, 0.06], ["N", 0.1667, 0.3333, 0.06], ["N", 0.3333, 0.6667, 0.06], ["N", 0.3333, 0.1667, 0.06], ["N", 0.5, 0.5, 0.06], ["N", 0.6667, 0.8333, 0.06], ["N", 0.5, 0.0, 0.06], ["N", 0.6667, 0.3333, 0.06], ["N", 0.8333, 0.6667, 0.06], ["N", 0.8333, 0.1667, 0.06], ["Ga", 0.0, 0.5, 0.0962], ["Ga", 0.1667, 0.8333, 0.0962], ["Ga", 0.0, 0.0, 0.0962], ["Ga", 0.1667, 0.3333, 0.0962], ["Ga", 0.3333, 0.6667, 0.0962], ["Ga", 0.3333, 0.1667, 0.0962], ["Ga", 0.5, 0.5, 0.0962], ["Ga", 0.6667, 0.8333, 0.0962], ["Ga", 0.5, 0.0, 0.0962], ["Ga", 0.6667, 0.3333, 0.0962], ["Ga", 0.8333, 0.6667, 0.0962], ["Ga", 0.8333, 0.1667, 0.0962], ["N", 0.1667, 0.6667, 0.1081], ["N", 0.3333, 1.0, 0.1081], ["N", 0.1667, 0.1667, 0.1081], ["N", 0.3333, 0.5, 0.1081], ["N", 0.5, 0.8333, 0.1081], ["N", 0.5, 0.3333, 0.1081], ["N", 0.6667, 0.6667, 0.1081], ["N", 0.8333, 1.0, 0.1081], ["N", 0.6667, 0.1667, 0.1081], ["N", 0.8333, 0.5, 0.1081], ["N", 0.0, 0.8333, 0.1081], ["N", 1.0, 0.3333, 0.1081], ["Ga", 0.1667, 0.6667, 0.1444], ["Ga", 0.3333, 1.0, 0.1444], ["Ga", 0.1667, 0.1667, 0.1444], ["Ga", 0.3333, 0.5, 0.1444], ["Ga", 0.5, 0.8333, 0.1444], ["Ga", 0.5, 0.3333, 0.1444], ["Ga", 0.6667, 0.6667, 0.1444], ["Ga", 0.8333, 1.0, 0.1444], ["Ga", 0.6667, 0.1667, 0.1444], ["Ga", 0.8333, 0.5, 0.1444], ["Ga", 0.0, 0.8333, 0.1444], ["Ga", 1.0, 0.3333, 0.1444], ["N", 0.0, 0.5, 0.1562], ["N", 0.1667, 0.8333, 0.1562], ["N", 0.0, 0.0, 0.1562], ["N", 0.1667, 0.3333, 0.1562], ["N", 0.3333, 0.6667, 0.1562], ["N", 0.3333, 0.1667, 0.1562], ["N", 0.5, 0.5, 0.1562], ["N", 0.6667, 0.8333, 0.1562], ["N", 0.5, 0.0, 0.1562], ["N", 0.6667, 0.3333, 0.1562], ["N", 0.8333, 0.6667, 0.1562], ["N", 0.8333, 0.1667, 0.1562], ["Ga", 0.0, 0.5, 0.1925], ["Ga", 0.1667, 0.8333, 0.1925], ["Ga", 0.0, 0.0, 0.1925], ["Ga", 0.1667, 0.3333, 0.1925], ["Ga", 0.3333, 0.6667, 0.1925], ["Ga", 0.3333, 0.1667, 0.1925], ["Ga", 0.5, 0.5, 0.1925], ["Ga", 0.6667, 0.8333, 0.1925], ["Ga", 0.5, 0.0, 0.1925], ["Ga", 0.6667, 0.3333, 0.1925], ["Ga", 0.8333, 0.6667, 0.1925], ["Ga", 0.8333, 0.1667, 0.1925], ["N", 0.1667, 0.6667, 0.2043], ["N", 0.3333, 1.0, 0.2043], ["N", 0.1667, 0.1667, 0.2043], ["N", 0.3333, 0.5, 0.2043], ["N", 0.5, 0.8333, 0.2043], ["N", 0.5, 0.3333, 0.2043], ["N", 0.6667, 0.6667, 0.2043], ["N", 0.8333, 1.0, 0.2043], ["N", 0.6667, 0.1667, 0.2043], ["N", 0.8333, 0.5, 0.2043], ["N", 0.0, 0.8333, 0.2043], ["N", 1.0, 0.3333, 0.2043], ["H", 0.3333, 1.0, 0.2232], ["H", 0.1667, 0.1667, 0.2232], ["H", 0.3333, 0.5, 0.2232], ["H", 0.5, 0.8333, 0.2232], ["H", 0.6667, 0.6667, 0.2232], ["H", 0.6667, 0.1667, 0.2232], ["H", 0.8333, 0.5, 0.2232], ["H", 0.0, 0.8333, 0.2232], ["H", 1.0, 0.3333, 0.2232], ["Ca", 0.8828, 0.6153, 0.5765], ["O", 0.725, 0.7072, 0.7013], ["O", 0.0543, 0.1471, 0.9229], ["Pr", 0.4287, 0.3873, 0.627], ["Ca", 0.211, 0.6211, 0.5748], ["O", 0.9413, 0.74, 0.8023], ["O", 0.5201, 0.1916, 0.8623], ["Pr", 0.6194, 0.4274, 0.8671], ["O", 0.0896, 0.8421, 0.8497], ["Pr", 0.6345, 0.5821, 0.9395], ["Ca", 0.3392, 0.436, 0.8997], ["Ca", 0.9753, 0.5108, 0.6789], ["O", 0.1423, 0.3466, 0.9658], ["O", 0.7944, 0.7694, 0.9146], ["Ca", 0.0939, 0.7306, 0.6289], ["O", 0.4728, 0.5294, 0.8679], ["Ca", 0.8679, 0.2762, 0.5756], ["O", 0.5054, 0.3834, 0.9149], ["Ca", 0.5491, 0.6157, 0.5746], ["O", 0.8021, 0.1208, 0.9621], ["O", 0.4589, 0.0602, 0.5524], ["O", 0.2169, 0.3127, 0.6514], ["Pr", 0.8221, 0.8869, 0.7611], ["Ca", 0.3201, 0.8354, 0.6745], ["O", 0.4345, 0.7324, 0.6993], ["Ca", 0.3026, 0.5578, 0.9487], ["O", 0.3373, 0.1834, 0.5988], ["Pr", 0.9588, 0.6102, 0.8335], ["O", 0.6185, 0.8841, 0.747], ["O", 0.0805, 0.0426, 0.5545], ["Ca", 0.2037, 0.9483, 0.5789], ["O", 0.8163, 0.9249, 0.8011], ["Ca", 0.4658, 0.8242, 0.7841], ["O", 0.54, 0.931, 0.6475], ["Ca", 0.8058, 0.5764, 0.735], ["Ca", 0.3186, 0.1258, 0.6776], ["O", 0.6765, 0.6477, 0.7606], ["Pr", 0.0905, 0.3922, 0.6256], ["O", 0.8679, 0.5999, 0.6474], ["Ca", 0.4327, 0.7304, 0.6235], ["O", 0.2959, 0.7792, 0.7552], ["O", 0.316, 0.4938, 0.6017], ["O", 0.113, 0.7218, 0.6961], ["Ca", 0.083, 0.7665, 0.7678], ["O", 0.9775, 0.8396, 0.741], ["O", 0.8779, 0.2833, 0.6525], ["Ca", 0.6317, 0.7496, 0.8842], ["O", 0.4171, 0.708, 0.5533], ["O", 0.6577, 0.1735, 0.6018], ["O", 0.1216, 0.3913, 0.5527], ["Ca", 0.2103, 0.2746, 0.5754], ["O", 0.7988, 0.8196, 0.8557], ["Ca", 0.4396, 0.0478, 0.6252], ["O", 0.7739, 0.0739, 0.5529], ["O", 0.3559, 0.1194, 0.9649], ["Ca", 0.6419, 0.8162, 0.6733], ["O", 0.0501, 0.9751, 0.9666], ["Ca", 0.9527, 0.7963, 0.884], ["Ca", 0.0678, 0.0218, 0.639], ["Ca", 0.1648, 0.8479, 0.9483], ["O", 0.7029, 0.4571, 0.8272], ["O", 0.3284, 0.8388, 0.5994], ["Ca", 0.7679, 0.7257, 0.6252], ["O", 0.176, 0.6318, 0.8504], ["Ca", 0.3747, 0.7976, 0.9052], ["Ca", 0.5437, 0.2757, 0.5751], ["Ca", 0.3758, 0.6246, 0.8433], ["O", 0.4371, 0.4041, 0.5526], ["O", 0.478, 0.6645, 0.9206], ["O", 0.8368, 0.9282, 0.6477], ["O", 0.5319, 0.0158, 0.9207], ["Ca", 0.9944, 0.8438, 0.7002], ["O", 0.1626, 0.4795, 0.9143], ["Ca", 0.3093, 0.5355, 0.6756], ["Ca", 0.5745, 0.9116, 0.9515], ["Ca", 0.9678, 0.9167, 0.8271], ["O", 0.9819, 0.1793, 0.6013], ["O", 0.1599, 0.7803, 0.9107], ["O", 0.1091, 0.747, 0.554], ["Ca", 0.6185, 0.0807, 0.879], ["O", 0.8671, 0.5605, 0.8754], ["Ca", 0.033, 0.2188, 0.6809], ["Ca", 0.652, 0.2154, 0.6805], ["O", 0.4486, 0.0486, 0.6961], ["Ca", 0.5586, 0.6802, 0.729], ["O", 0.9861, 0.499, 0.5994], ["O", 0.5379, 0.6086, 0.6502], ["Ca", 0.9886, 0.2894, 0.9349], ["O", 0.746, 0.1351, 0.8464], ["O", 0.0972, 0.0599, 0.6839], ["O", 0.7609, 0.4253, 0.6983], ["Ca", 0.7588, 0.0588, 0.628], ["O", 0.648, 0.4986, 0.6014], ["Ca", 0.1486, 0.6005, 0.728], ["O", 0.4726, 0.9651, 0.8149], ["O", 0.2362, 0.9534, 0.6477], ["Ca", 0.7622, 0.3916, 0.6257], ["Ca", 0.314, 0.8865, 0.846], ["O", 0.3454, 0.758, 0.9684], ["O", 0.4886, 0.8407, 0.8691], ["Ca", 0.4535, 0.9093, 0.7271], ["Ca", 0.6829, 0.6388, 0.804], ["O", 0.9748, 0.5633, 0.7511], ["Ca", 0.6723, 0.9224, 0.8312], ["O", 0.5395, 0.2891, 0.6527], ["O", 0.1155, 0.4275, 0.6975], ["O", 0.443, 0.4798, 0.9662], ["Ca", 0.5469, 0.9439, 0.5751], ["O", 0.6784, 0.391, 0.9639], ["O", 0.7528, 0.3786, 0.5534], ["O", 0.0149, 0.6772, 0.9784], ["O", 0.5124, 0.6984, 0.8115], ["O", 0.9875, 0.8344, 0.6036], ["Ca", 0.0707, 0.5769, 0.8889], ["Ca", 0.8783, 0.9509, 0.5778], ["Ca", 0.6852, 0.5339, 0.6746], ["Ca", 0.2127, 0.1986, 0.9506], ["O", 0.6904, 0.8057, 0.9654], ["O", 0.2147, 0.62, 0.6471], ["Ca", 0.5329, 0.2188, 0.9369], ["Ca", 0.8835, 0.9543, 0.9404], ["O", 0.7863, 0.7185, 0.5533], ["Ca", 0.6199, 0.1961, 0.8252], ["O", 0.6501, 0.8276, 0.5975]]}, "definitions": "The barrier for holes is the channel's valence edge less the insulator's, and that for electrons is the insulator's conduction edge less the channel's. By our own rule, the glass's valence edge passes over one filled level for every 20 anions, which in oxides usually puts it 0.2 to 0.7 eV under the highest, and with nitrogen can put it further. Its conduction edge passes over up to as many empty levels that are spread over fewer than ten atoms.", "notes_on_the_results": {"caveats": ["Half or more of this design's stacks partly crystallised, so its mean barriers aren't those of a wholly amorphous insulator."]}, "run_times": ["r²SCAN and HSE06 on the channel's crystal in our DFT code (4 atoms): 11 s on 16 vCPUs (Intel Xeon).", "melt, quench and vibrations of the glass with PET-MAD, 6 runs (115 atoms): 1,529 to 2,124 s each on 4 vCPUs (AMD EPYC).", "r²SCAN relaxation of the glass in our DFT code, 6 runs (115 atoms): 325 to 886 s each on 16 vCPUs (Intel Xeon).", "levels of the glass in our DFT code, once with HSE06 and twice with dielectric-dependent PBE0, 6 runs (115 atoms): 472 to 1,372 s each on 16 vCPUs (Intel Xeon).", "melt and quench of the insulator on the channel with PET-MAD, 10 runs (292 atoms): 1,113 to 1,655 s each on 16 vCPUs (AMD EPYC).", "r²SCAN relaxation of the stack in our DFT code, 10 runs (382 atoms): 579 to 1,709 s each on 16 vCPUs (Intel Xeon)."]}